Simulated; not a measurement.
{"formula": "Rb2GeOSeS", "space_group": "C2/m", "property": "relaxed structure and formation energy", "method": {"name": "r²SCAN+rVV10", "program": "dft"}, "notes": ["A learned potential took the relaxation's first steps, and DFT finished it. No distortion of lower symmetry was looked for, except any that an order of spins or orbitals brings, so the crystal may be unstable against one.", "The hull is built from a list of measured and predicted phases of these elements, in the same method. Most of those were relaxed by a learned potential and then loosely by DFT, which in a few left the potential's cell as it was.", "A label such as Rb1 counts that element's sites, in the structure's order.", "Our list of phases has no other structure of this formula, so none was compared.", "The gap in r²SCAN+rVV10 is typically 20 to 30% too narrow, by our tests."], "values": {"formation_energy_eV_per_atom": -1.377, "energy_above_hull_meV_per_atom": 25, "cohesive_energy_eV_per_atom": 3.77, "band_gap_eV": 2.95, "gap_is_direct": false, "least_direct_gap_eV": 3.0, "density_g_per_cm3": 3.56, "volume_Å3_per_atom": 28.8, "magnetic_order": "none", "dimensions_of_bonding": 3, "is_polar": false, "nearest_neighbours_Å": {"Ge–O": 1.85, "Ge–S": 2.15, "Ge–Se": 2.29, "Rb–O": 3.16, "Rb–S": 3.25}, "neighbours": {"Rb1": "2 O at 3.16 Å, 3 S (1 at 3.36 and 2 at 3.44 Å) and 2 Se at 3.45 and 3.53 Å", "Rb2": "2 S at 3.25 and 3.30 Å and 3 Se (2 at 3.40 and 1 at 3.45 Å) [RbS₂Se₃ square pyramid]", "Ge": "2 O at 1.85 Å (88° apart), 1 S at 2.15 Å and 1 Se at 2.29 Å [GeO₂SSe tetrahedron, angles 88 to 117°]", "O": "2 Ge at 1.85 Å (92° apart) and 2 Rb at 3.16 Å", "Se": "1 Ge at 2.29 Å and 5 Rb (2 at 3.40, 2 at 3.45 and 1 at 3.53 Å)", "S": "1 Ge at 2.15 Å and 5 Rb at 3.25 to 3.44 Å"}, "shortest_distances_of_other_pairs_Å": {"Ge–Ge": 2.66, "Rb–Ge": 3.76}, "lowest_mixture_of_other_formulas": [{"formula": "Rb4GeSe4", "space_group": "P-43n", "share_of_atoms": 0.375, "formation_energy_eV_per_atom": -1.191, "structure_is_by_analogy": true}, {"formula": "Rb2Ge4O9", "space_group": "P-3c1", "share_of_atoms": 0.278, "formation_energy_eV_per_atom": -1.973, "structure_is_from": "the Materials Project"}, {"formula": "Rb2GeS3", "space_group": "C2/m", "share_of_atoms": 0.222, "formation_energy_eV_per_atom": -1.125, "structure_is_from": "the Materials Project"}, {"formula": "Rb4GeS4", "space_group": "P-43n", "share_of_atoms": 0.125, "formation_energy_eV_per_atom": -1.255, "structure_is_by_analogy": true}], "energy_above_that_mixture_meV_per_atom": 25}, "structure": {"cell": {"a": 14.156, "b": 6.716, "c": 9.652, "beta": 131.14}, "sites": [["Rb", "4i", 0.068, 0, 0.3002], ["Rb", "4i", 0.3201, 0, 0.2101], ["Ge", "4i", 0.3897, 0, 0.8289], ["O", "4g", 0, 0.3097, 0], ["Se", "4i", 0.2021, 0, 0.7636], ["S", "4i", 0.3829, 0, 0.5999]], "relaxed_in": "r²SCAN+rVV10", "before_relaxation": {"source": "a calculated one from the Open Quantum Materials Database", "space_group": "C2/m", "cell": {"a": 14.242, "b": 6.814, "c": 9.75, "beta": 129.69}, "sites": [["Rb", "4i", 0.0737, 0, 0.3161], ["Rb", "4i", 0.3195, 0, 0.21], ["Ge", "4i", 0.3927, 0, 0.8329], ["O", "4g", 0, 0.3095, 0], ["Se", "4i", 0.2059, 0, 0.7713], ["S", "4i", 0.3868, 0, 0.6051]]}}, "notes_on_the_results": {"notes": ["Through its 2 O, 1 Se and 1 S, Ge shares an edge with 1 Ge. That count leaves out Rb.", "The formation energy is relative to bcc Rb, diamond Ge, O₂ molecules, trigonal Se and orthorhombic S₈.", "No moments survive from a start with parallel spins.", "The band gap is indirect, from the zone-boundary point k = (1, 0, −0.5) to Γ. The least direct gap lies at Γ. Here k is in the reciprocal axes of the conventional cell."], "on_the_method": {"known_error": "On compounds with a large volume per atom in our tests, it missed measured formation enthalpies by 0.06 eV per atom and volumes by 1.7% on average. Its competing phases and elements may have used any of our builds. Put on one zero, their energies agreed within 0.13 meV per atom in nine of ten, but about one magnetic run in fifty ended in another state."}}, "run_times": {"relaxation_and_ground_state": ["The learned potential PET-MAD, first guess at the structure, which DFT may not use (12 atoms): 12 s on 4 vCPUs (Intel Xeon).", "r²SCAN+rVV10 single point (12 atoms, 36 k-points, spin-polarised): 30 s on 4 vCPUs (Intel Xeon).", "r²SCAN+rVV10 single point (12 atoms, 135 k-points): 8 s on 16 vCPUs (AMD EPYC).", "r²SCAN+rVV10 relaxation (12 atoms, 36 k-points, 6 steps): 24 s on 16 vCPUs (Intel Xeon).", "r²SCAN+rVV10 single point with band energies (12 atoms, 36 k-points, bands at 67 k-points): 9 s on 16 vCPUs (AMD EPYC).", "r²SCAN+rVV10 single point with band energies (12 atoms, 36 k-points, bands at 21 k-points): 15 s on 4 vCPUs (Intel Xeon).", "Together these used 15 vCPU-minutes."]}}